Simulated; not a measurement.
{"formula": "BaGaAl3", "space_group": "I4mm", "property": "electric field gradients and quadrupole couplings", "method": {"name": "r²SCAN", "program": "dft", "known_error": "In our tests on 74 crystals, 83 quadrupole couplings of various elements lay typically 10% from the measured ones, and within 25% four times in five, though small ones can be far off."}, "notes": ["The gradients are for atoms at rest. Vzz is the tensor's principal value of largest size. A coupling is the size of eQVzz/h, for the isotope's tabulated quadrupole moment Q (Stone, IAEA, INDC(NDS)-0833, 2021). A site's number counts its element's sites in the structure's order."], "caution": "Some of these results are doubtful; see the notes after them.", "structure": {"cell": {"a": 4.532, "c": 11.189}, "sites": [["Ba", "2a", 0, 0, 0], ["Ga", "2a", 0, 0, 0.3826], ["Al", "2a", 0, 0, 0.6202], ["Al", "4b", 0, 0.5, 0.2528]], "relaxed_in": "r²SCAN", "starting_structure": "a calculated one from the Alexandria database"}, "values": {"sites": {"Ba": {"Vzz_1e21_V_per_m2": 3.97, "asymmetry": 0.0, "isotope": "137Ba", "quadrupole_coupling_size_MHz": 22.6, "highest_NQR_line_MHz": 11.3}, "Ga": {"Vzz_1e21_V_per_m2": -0.19, "asymmetry": 0.0, "isotope": "69Ga", "quadrupole_coupling_size_MHz": 0.791, "highest_NQR_line_MHz": 0.395}, "Al1": {"Vzz_1e21_V_per_m2": 0.09, "asymmetry": 0.0, "Vzz_axis": "along c (towards a neighbouring Ga)", "isotope": "27Al", "quadrupole_coupling_size_MHz": 0.325, "highest_NQR_line_MHz": 0.098}, "Al2": {"Vzz_1e21_V_per_m2": -1.96, "asymmetry": 0.3, "Vzz_axis": "along c", "isotope": "27Al", "quadrupole_coupling_size_MHz": 6.97, "highest_NQR_line_MHz": 2.05}}}, "ground_state": {"method": "r²SCAN", "program": "dft", "energy_above_hull_meV_per_atom": 0, "magnetic_order": "none"}, "notes_on_the_results": {"notes": ["At Al1, a coarser mesh of k-points changes the gradient by 8%.", "By Löwdin's projections, Al1's p orbital along the axis of Vzz holds 0.73 electrons, and the two across it 0.74 each on average; Al2's p orbital along the axis of Vzz holds 0.75 electrons, and the two across it 0.62 each on average. These counts move charge from anions to cations, so they compare only between sites with like neighbours, and to about 0.03 electron. In our tests an imbalance of under 0.2 electron followed the gradient poorly.", "At Ba and Ga, a coarser mesh of k-points may change the gradient by up to a quarter, or by 0.04 × 10²¹ V/m² where it is small."]}, "run_times": {"this_property": ["r²SCAN single point with electric field gradients (5 atoms, 3,888 k-points): 9 s on 16 vCPUs (AMD EPYC).", "r²SCAN single point with electric field gradients (5 atoms, 1,600 k-points): 16 s on 4 vCPUs (AMD EPYC).", "r²SCAN single point (5 atoms, 864 k-points): 18 s on 4 vCPUs (AMD EPYC).", "Together these used 4.7 vCPU-minutes."]}}